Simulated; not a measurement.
{"subject": "Diffusion of Si along the coincidence interface of Mo(110) with N-terminated WC-type TaN(0001)", "series": ["Solutes and the host's own atoms diffusing along the coincidence interface of Mo(110) with N-terminated WC-type TaN(0001), in which the moving element changes", "Diffusion of Si along interfaces of Mo (bcc), in which the liner or cap changes"], "method": "Plane-wave PAW r²SCAN in our DFT code, at a cutoff of 510 eV, with no spin–orbit coupling, zero-point energy, tunnelling or entropy. The periodic cell has 187 sites and one defect, 7.7 Å from its images. Its size is fixed, as are the atoms at its second interface, 12.6 Å away through the Mo and 10.1 Å on the other side. The perfect crystal's cell has 128 sites, and meshes that are about as dense. A learned potential proposed the defect's forms and the hops between them, some of several atoms at once, from 4.5 Å into the Mo, where heights are negative, to 1.0 Å beyond the interface. The guest wasn't tried on the sites of the TaN or inside that, where it may lie lower. An optimiser of ours then relaxed on r²SCAN's forces the forms that might be lowest, and the forms and saddles of the lowest routes, aiming at 0.03 eV/Å, on 3 k-points and with a Gaussian smearing of 0.25 eV. Those runs had no spin. It passed by those of the host's hops that the potential, corrected by the case's DFT results, put about 0.3 eV or more under their route's top. Hops in which atoms pass from site to site in a ring round the cell were left out. Each relaxed hop was traced from end to end, in steps that move no atom by more than about 1 Å, so a short one may have no points but its ends and its top. No frequencies were calculated. Each energy is a single point on 24 k-points, with a search for lower electronic states, extrapolated from a smearing of 0.15 eV. There the program solves a few k-points and interpolates to the rest, and the search's trials take a coarser mesh. The other methods are such single points on r²SCAN's deciding structures, on 24 k-points, scaled to their own volume of Mo: PBEsol (480 eV, lengths × 0.9932) and RPBE (480 eV, lengths × 1.008). Lengths, charges and moments are r²SCAN's. A route is a chain of hops that carries Si on without end, at least partly along the named direction, and its migration barrier is its highest point over that defect's lowest form. A guest and its vacancy or extra atom travel together, within about half the cell's width, so routes on which they part are left out. Each activation energy counts from the lowest state in its own cell, so where the interface binds the mover it can have a higher one than the crystal and still carry more. An activation energy adds the cost of forming that defect from the lowest state of Si in the same cell, with the host's atoms taken from or given to the perfect crystal.", "known_errors": "In random cases without a gap, a second search, twice as hard and on another potential, changed the easiest direction's value by 0.03 eV on average (2% of the mean value), and by over 0.1 eV in 4 of 32, and the other direction's by 0.02 eV on average (1% of the mean value), and by over 0.1 eV in 3 of 32. In tests, mostly of metals' grain boundaries, a new search in a cell of about twice the area changed the easiest direction's value by 0.15 eV on average (8% of the mean value), and by over 0.1 eV in 7 of 12, and the other direction's by 0.13 eV on average (6% of the mean value), and by over 0.1 eV in 3 of 11. One ordered boundary or interface at 0 K isn't a real one, which is more disordered and has many routes.", "lab_check": "This sort missed its lab check, of activation energies along wires' interfaces. Differences between liners or caps were off by 0.39 eV, or 128% of their measured size. Real liners and caps are often amorphous, and ours are crystals.", "clean_interface": {"method": "r²SCAN", "surface_cells_of_wire_and_partner": [15, 14], "angle_between_their_shortest_lattice_vectors_deg": 0.4, "wire_strain_percent": 0, "partner_principal_strains_percent": [1.4, -0.7], "wire_thickness_A": 12.6, "partner_thickness_A": 10.1, "wire_atoms_in_a_full_layer": 15, "wire_atoms_added_at_the_interface": -1, "wires_outer_layers": [{"atoms": 14, "spacing_from_the_partners_first_layer_A": 1.42}], "pairs_across_the_interface": {"Mo-N": {"shortest_A": 2.14, "within_2.7_A": {"pairs_per_nm2": 39.9, "mean_A": 2.22}}, "Mo-Ta": {"shortest_A": 2.81, "within_3.89_A": {"pairs_per_nm2": 13.3, "mean_A": 2.83}}}, "work_of_parting_one_layer_within_the_wire_J_m2": 5.94, "found_by": "learned potentials' searches over translations and the number of the wire's atoms, with the lowest forms relaxed in r²SCAN. The orientation and termination were chosen, and the interface was kept sharp."}, "doubts": ["Some of these results are doubtful; see the notes after them."], "in_the_perfect_crystal": [{"defect": "Si on a site", "searched": {"PET-MAD": {"starts": 5, "forms": 1}, "r²SCAN": {"forms": 1}}, "forms": [{"form": "A", "Si": {"neighbours_A": {"Mo": [2.73, 2.74, 2.74, 2.74, 2.74, 2.74, 2.74, 2.74, 3.11, 3.11, 3.11, 3.11, 3.11, 3.11]}, "next_atom_beyond_those_A": 4.46, "Voronoi_volume_A3": 15.6, "from_the_nearest_Mo_site_A": 0.0, "Bader_charge_e": -0.56}, "over_the_lowest_form_eV": {"r²SCAN": 0.0}}], "lowest_form_over_the_lowest_state_of_Si_here_eV": {"r²SCAN": 0.0, "PBEsol": 0.0, "RPBE": 0.0}}, {"defect": "Si in place of Mo, with one Mo vacancy", "searched": {"PET-MAD": {"starts": 25, "forms": 6, "paths": 15}, "r²SCAN": {"forms": 2, "paths": 2}}, "forms": [{"form": "A", "Si": {"neighbours_A": {"Mo": [2.7, 2.7, 2.7, 2.76, 2.76, 2.76, 2.83, 3.02, 3.02, 3.02, 3.18, 3.18, 3.18]}, "next_atom_beyond_those_A": 4.35, "Voronoi_volume_A3": 17.2, "from_the_nearest_Mo_site_A": 0.11, "Bader_charge_e": -0.55}, "emptiest_Mo_site_before_it_was_emptied": {"neighbours_A": {"Mo": [2.73, 2.73, 2.73, 2.73, 2.73, 2.73, 2.73, 2.73, 3.15, 3.15, 3.15, 3.15, 3.15, 3.15]}, "next_atom_beyond_those_A": 4.46, "Voronoi_volume_A3": 15.6}, "nearest_atom_to_that_site_now_A": 2.62, "Si_to_that_A": 2.62, "over_the_lowest_form_eV": {"r²SCAN": 0.0}}, {"form": "B", "Si": {"neighbours_A": {"Mo": [2.72, 2.72, 2.72, 2.72, 2.74, 2.74, 2.74, 2.74, 3.1, 3.1, 3.1, 3.1, 3.13]}, "next_atom_beyond_those_A": 4.42, "Voronoi_volume_A3": 15.8, "from_the_nearest_Mo_site_A": 0.01, "Bader_charge_e": -0.62}, "emptiest_Mo_site_before_it_was_emptied": {"neighbours_A": {"Mo": [2.73, 2.73, 2.73, 2.73, 2.73, 2.73, 2.73, 2.73, 3.15, 3.15, 3.15, 3.15, 3.15, 3.15]}, "next_atom_beyond_those_A": 4.46, "Voronoi_volume_A3": 15.6}, "nearest_atom_to_that_site_now_A": 2.71, "Si_to_that_A": 3.14, "over_the_lowest_form_eV": {"r²SCAN": 0.19}}], "lowest_form_over_the_lowest_state_of_Si_here_eV": {"r²SCAN": 2.87, "PBEsol": 2.83, "RPBE": 2.6}, "main_hops": [{"hop": 1, "between_forms": ["A", "A"], "atoms_that_move_A": [["Si", 2.51]], "Si_at_the_top": {"neighbours_A": {"Mo": [2.61, 2.61, 2.61, 2.61, 2.61, 2.61]}, "next_atom_beyond_those_A": 3.41, "Voronoi_volume_A3": 18.9, "Bader_charge_e": -0.37}, "top_over_its_two_ends_eV": {"r²SCAN": [0.58, 0.58]}, "top_over_the_lowest_form_eV": {"r²SCAN": 0.58}}, {"hop": 2, "between_forms": ["A", "B"], "atoms_that_move_A": [["Mo", 2.66]], "Mo_at_the_top": {"neighbours_A": {"Mo": [2.62, 2.62, 2.69, 2.72, 2.72], "Si": [2.66]}, "next_atom_beyond_those_A": 3.2, "Voronoi_volume_A3": 19.2, "Bader_charge_e": 0.17}, "top_over_its_two_ends_eV": {"r²SCAN": [1.37, 1.17]}, "top_over_the_lowest_form_eV": {"r²SCAN": 1.37}}], "lowest_route_in_any_direction": {"hops_in_a_repeat": 5, "repeat_A": 2.74, "highest_hop": 2, "migration_barrier_eV": {"r²SCAN": 1.37, "PBEsol": 1.24, "RPBE": 1.19}}}, {"defect": "Si as an interstitial, or on a site beside an interstitial Mo atom", "not_calculated": "The learned potential put this defect's forms, and any routes that it found, over 1 eV above another's."}], "at_the_interface": [{"defect": "Si on a site", "searched": {"PET-MAD": {"starts": 45, "forms": 29}, "r²SCAN": {"forms": 5}}, "forms": [{"form": "A", "Si": {"height_A": -3.07, "neighbours_A": {"Mo": [2.63, 2.63, 2.65, 2.67, 2.67, 2.76, 2.79, 2.99, 3.03, 3.07, 3.1, 3.12, 3.35]}, "next_atom_beyond_those_A": 3.96, "Voronoi_volume_A3": 15.6, "from_the_nearest_Mo_site_A": 0.07, "Bader_charge_e": -0.58}, "over_the_lowest_form_eV": {"r²SCAN": 0.0}}, {"form": "B", "Si": {"height_A": -3.06, "neighbours_A": {"Mo": [2.65, 2.65, 2.66, 2.68, 2.69, 2.75, 2.77, 2.93, 3.06, 3.07, 3.15, 3.16, 3.31]}, "next_atom_beyond_those_A": 3.8, "Voronoi_volume_A3": 15.8, "from_the_nearest_Mo_site_A": 0.12, "Bader_charge_e": -0.58}, "over_the_lowest_form_eV": {"r²SCAN": 0.02}}, {"form": "C", "Si": {"height_A": -3.07, "neighbours_A": {"Mo": [2.62, 2.62, 2.66, 2.66, 2.67, 2.76, 2.81, 3.0, 3.0, 3.06, 3.09, 3.12, 3.36]}, "next_atom_beyond_those_A": 4.03, "Voronoi_volume_A3": 15.6, "from_the_nearest_Mo_site_A": 0.14, "Bader_charge_e": -0.59}, "over_the_lowest_form_eV": {"r²SCAN": 0.09}}], "lowest_form_over_the_lowest_state_of_Si_here_eV": {"r²SCAN": 0.0, "PBEsol": 0.0, "RPBE": 0.0}}, {"defect": "Si in place of Mo, with one Mo vacancy", "searched": {"PET-MAD": {"starts": 300, "forms": 287, "paths": 609}, "r²SCAN": {"forms": 47, "paths": 37, "further_tops_looked_at": 20}}, "forms": [{"form": "A", "Si": {"height_A": -3.01, "neighbours_A": {"Mo": [2.6, 2.67, 2.68, 2.68, 2.7, 2.74, 2.75, 2.82, 3.02, 3.12, 3.21, 3.22, 3.3]}, "next_atom_beyond_those_A": 3.84, "Voronoi_volume_A3": 15.7, "from_the_nearest_Mo_site_A": 0.06, "Bader_charge_e": -0.6}, "emptiest_Mo_site_before_it_was_emptied": {"height_A": -0.72, "neighbours_A": {"N": [2.18, 2.18, 2.3]}, "next_atom_beyond_those_A": 2.63, "Voronoi_volume_A3": 14.0}, "nearest_atom_to_that_site_now_A": 2.25, "Si_to_that_A": 3.58, "over_the_lowest_form_eV": {"r²SCAN": 0.0}}, {"form": "B", "Si": {"height_A": -3.01, "neighbours_A": {"Mo": [2.61, 2.68, 2.69, 2.69, 2.71, 2.73, 2.74, 2.77, 3.06, 3.1, 3.19, 3.22, 3.39]}, "next_atom_beyond_those_A": 3.8, "Voronoi_volume_A3": 15.8, "from_the_nearest_Mo_site_A": 0.12, "Bader_charge_e": -0.6}, "emptiest_Mo_site_before_it_was_emptied": {"height_A": -0.71, "neighbours_A": {"N": [2.17, 2.21, 2.27]}, "next_atom_beyond_those_A": 2.64, "Voronoi_volume_A3": 13.9}, "nearest_atom_to_that_site_now_A": 2.18, "Si_to_that_A": 3.43, "over_the_lowest_form_eV": {"r²SCAN": 0.09}}, {"form": "C", "Si": {"height_A": -3.02, "neighbours_A": {"Mo": [2.63, 2.63, 2.65, 2.67, 2.69, 2.79, 2.83, 2.96, 3.01, 3.02, 3.17, 3.37]}, "next_atom_beyond_those_A": 3.96, "Voronoi_volume_A3": 16.4, "from_the_nearest_Mo_site_A": 0.19, "Bader_charge_e": -0.64}, "emptiest_Mo_site_before_it_was_emptied": {"height_A": -0.73, "neighbours_A": {"N": [2.14, 2.22, 2.31]}, "next_atom_beyond_those_A": 2.62, "Voronoi_volume_A3": 13.7}, "nearest_atom_to_that_site_now_A": 2.15, "Si_to_that_A": 2.9, "over_the_lowest_form_eV": {"r²SCAN": 0.44}}, {"form": "D", "Si": {"height_A": -3.0, "neighbours_A": {"Mo": [2.65, 2.66, 2.72, 2.74, 2.75, 2.78, 2.81, 2.98, 3.08, 3.14, 3.21, 3.22]}, "next_atom_beyond_those_A": 3.62, "Voronoi_volume_A3": 17.1, "from_the_nearest_Mo_site_A": 0.2, "Bader_charge_e": -0.59}, "emptiest_Mo_site_before_it_was_emptied": {"height_A": -3.02, "neighbours_A": {"Mo": [2.61, 2.68, 2.68, 2.72, 2.73, 2.75, 2.79, 2.88, 3.13, 3.14, 3.15, 3.16, 3.25]}, "next_atom_beyond_those_A": 3.84, "Voronoi_volume_A3": 15.9}, "nearest_atom_to_that_site_now_A": 2.38, "Si_to_that_A": 2.68, "over_the_lowest_form_eV": {"r²SCAN": 1.0}}, {"form": "E", "Si": {"height_A": -2.96, "neighbours_A": {"Mo": [2.62, 2.68, 2.73, 2.75, 2.77, 2.77, 2.78, 2.83, 3.01, 3.03, 3.08, 3.19]}, "next_atom_beyond_those_A": 3.46, "Voronoi_volume_A3": 16.0, "from_the_nearest_Mo_site_A": 0.09, "Bader_charge_e": -0.65}, "emptiest_Mo_site_before_it_was_emptied": {"height_A": -0.7, "neighbours_A": {"N": [2.2, 2.21, 2.24]}, "next_atom_beyond_those_A": 2.72, "Voronoi_volume_A3": 13.5}, "nearest_atom_to_that_site_now_A": 2.27, "Si_to_that_A": 3.29, "over_the_lowest_form_eV": {"r²SCAN": 1.13}}, {"form": "F", "Si": {"height_A": -3.04, "neighbours_A": {"Mo": [2.59, 2.62, 2.72, 2.74, 2.77, 2.78, 2.88, 3.04, 3.08, 3.09, 3.11, 3.19]}, "next_atom_beyond_those_A": 3.8, "Voronoi_volume_A3": 17.2, "from_the_nearest_Mo_site_A": 0.08, "Bader_charge_e": -0.57}, "emptiest_Mo_site_before_it_was_emptied": {"height_A": -2.99, "neighbours_A": {"Mo": [2.67, 2.68, 2.7, 2.73, 2.73, 2.75, 2.8, 2.86, 3.15, 3.15, 3.19, 3.27, 3.34, 3.43]}, "next_atom_beyond_those_A": 3.79, "Voronoi_volume_A3": 16.3}, "nearest_atom_to_that_site_now_A": 2.42, "Si_to_that_A": 2.73, "over_the_lowest_form_eV": {"r²SCAN": 1.18}}, {"form": "G", "Si": {"height_A": -3.07, "neighbours_A": {"Mo": [2.59, 2.61, 2.62, 2.64, 2.65, 2.71, 2.8, 2.93, 2.98, 3.14, 3.18, 3.29]}, "next_atom_beyond_those_A": 3.87, "Voronoi_volume_A3": 15.5, "from_the_nearest_Mo_site_A": 0.28, "Bader_charge_e": -0.65}, "emptiest_Mo_site_before_it_was_emptied": {"height_A": -2.94, "neighbours_A": {"Mo": [2.62, 2.69, 2.72, 2.75, 2.75, 2.75, 2.77, 2.83, 3.09, 3.14, 3.17, 3.18, 3.28, 3.43]}, "next_atom_beyond_those_A": 3.77, "Voronoi_volume_A3": 15.9}, "nearest_atom_to_that_site_now_A": 2.51, "Si_to_that_A": 3.28, "over_the_lowest_form_eV": {"r²SCAN": 1.21}}, {"form": "H", "Si": {"height_A": -2.97, "neighbours_A": {"Mo": [2.65, 2.65, 2.7, 2.72, 2.76, 2.77, 2.85, 2.91, 3.06, 3.07, 3.07, 3.16]}, "next_atom_beyond_those_A": 3.7, "Voronoi_volume_A3": 16.9, "from_the_nearest_Mo_site_A": 0.05, "Bader_charge_e": -0.61}, "emptiest_Mo_site_before_it_was_emptied": {"height_A": -2.98, "neighbours_A": {"Mo": [2.7, 2.7, 2.72, 2.72, 2.75, 2.76, 2.77, 2.82, 3.16, 3.16, 3.17, 3.17, 3.23]}, "next_atom_beyond_those_A": 3.63, "Voronoi_volume_A3": 16.2}, "nearest_atom_to_that_site_now_A": 2.56, "Si_to_that_A": 2.73, "over_the_lowest_form_eV": {"r²SCAN": 1.33}}, {"form": "I", "Si": {"height_A": -2.99, "neighbours_A": {"Mo": [2.67, 2.68, 2.71, 2.72, 2.74, 2.77, 2.8, 3.07, 3.12, 3.14, 3.18, 3.21]}, "next_atom_beyond_those_A": 3.65, "Voronoi_volume_A3": 17.4, "from_the_nearest_Mo_site_A": 0.05, "Bader_charge_e": -0.55}, "emptiest_Mo_site_before_it_was_emptied": {"height_A": -2.98, "neighbours_A": {"Mo": [2.67, 2.71, 2.72, 2.72, 2.73, 2.74, 2.76, 2.84, 3.01, 3.11, 3.13, 3.14, 3.17]}, "next_atom_beyond_those_A": 3.72, "Voronoi_volume_A3": 15.8}, "nearest_atom_to_that_site_now_A": 2.63, "Si_to_that_A": 2.67, "over_the_lowest_form_eV": {"r²SCAN": 1.41}}, {"form": "J", "Si": {"height_A": -2.98, "neighbours_A": {"Mo": [2.62, 2.68, 2.7, 2.73, 2.77, 2.77, 2.91, 2.97, 3.02, 3.03, 3.22, 3.25]}, "next_atom_beyond_those_A": 3.47, "Voronoi_volume_A3": 17.2, "from_the_nearest_Mo_site_A": 0.13, "Bader_charge_e": -0.56}, "emptiest_Mo_site_before_it_was_emptied": {"height_A": -2.92, "neighbours_A": {"Mo": [2.65, 2.72, 2.72, 2.73, 2.75, 2.77, 2.78, 2.78]}, "next_atom_beyond_those_A": 3.08, "Voronoi_volume_A3": 15.9}, "nearest_atom_to_that_site_now_A": 2.61, "Si_to_that_A": 2.66, "over_the_lowest_form_eV": {"r²SCAN": 1.52}}], "main_hops": [{"hop": 1, "between_forms": ["F", "D"], "atoms_that_move_A": [["Si", 2.67]], "Si_at_the_top": {"height_A": -2.94, "neighbours_A": {"Mo": [2.46, 2.56, 2.57, 2.69, 2.79, 2.95]}, "next_atom_beyond_those_A": 3.17, "Voronoi_volume_A3": 19.0, "Bader_charge_e": -0.36}, "top_over_its_two_ends_eV": {"r²SCAN": [0.63, 0.81]}, "top_over_the_lowest_form_eV": {"r²SCAN": 1.81}}, {"hop": 2, "between_forms": ["F", "one that isn't listed"], "atoms_that_move_A": [["Mo", 2.69]], "Mo_at_the_top": {"height_A": -1.41, "neighbours_A": {"N": [2.34, 2.87], "Mo": [2.5, 2.62, 2.95, 3.0], "Si": [2.62]}, "next_atom_beyond_those_A": 3.2, "Voronoi_volume_A3": 18.8, "Bader_charge_e": 0.52}, "top_over_the_lowest_form_eV": {"r²SCAN": 2.01}}, {"hop": 3, "between_forms": ["one that isn't listed", "one that isn't listed"], "atoms_that_move_A": [["Mo", 2.61]], "Mo_at_the_top": {"height_A": -2.86, "neighbours_A": {"Mo": [2.58, 2.64, 2.73, 2.77, 2.81], "Si": [2.73]}, "next_atom_beyond_those_A": 3.18, "Voronoi_volume_A3": 19.4, "Bader_charge_e": 0.13}, "top_over_the_lowest_form_eV": {"r²SCAN": 2.03}}, {"hop": 4, "between_forms": ["G", "C"], "atoms_that_move_A": [["Mo", 2.39]], "Mo_at_the_top": {"height_A": -1.97, "neighbours_A": {"Mo": [2.59, 2.64, 2.75, 2.75, 3.2], "Si": [2.74], "N": [3.01, 3.19]}, "next_atom_beyond_those_A": 3.28, "Voronoi_volume_A3": 19.2, "Bader_charge_e": 0.31}, "top_over_its_two_ends_eV": {"r²SCAN": [0.88, 1.66]}, "top_over_the_lowest_form_eV": {"r²SCAN": 2.1}}, {"hop": 5, "between_forms": ["I", "H"], "atoms_that_move_A": [["Si", 2.69]], "Si_at_the_top": {"height_A": -2.96, "neighbours_A": {"Mo": [2.45, 2.53, 2.57, 2.66, 2.73]}, "next_atom_beyond_those_A": 3.06, "Voronoi_volume_A3": 19.1, "Bader_charge_e": -0.35}, "top_over_its_two_ends_eV": {"r²SCAN": [0.78, 0.86]}, "top_over_the_lowest_form_eV": {"r²SCAN": 2.19}}, {"hop": 6, "between_forms": ["one that isn't listed", "one that isn't listed"], "atoms_that_move_A": [["Mo", 2.59]], "Mo_at_the_top": {"height_A": -1.36, "neighbours_A": {"N": [2.34, 2.95, 3.07], "Mo": [2.59, 2.59, 2.68, 2.8, 3.03, 3.07], "Si": [2.9]}, "next_atom_beyond_those_A": 3.44, "Voronoi_volume_A3": 17.9, "Bader_charge_e": 0.48}, "top_over_the_lowest_form_eV": {"r²SCAN": 2.63}}, {"hop": 7, "between_forms": ["J", "E"], "atoms_that_move_A": [["Mo", 2.66]], "Mo_at_the_top": {"height_A": -1.86, "neighbours_A": {"Mo": [2.54, 2.62, 2.67, 2.75, 3.01, 3.18], "Si": [2.68], "N": [2.7]}, "next_atom_beyond_those_A": 3.33, "Voronoi_volume_A3": 18.5, "Bader_charge_e": 0.25}, "top_over_its_two_ends_eV": {"r²SCAN": [1.19, 1.58]}, "top_over_the_lowest_form_eV": {"r²SCAN": 2.71}}], "lowest_route_along_[-111]": {"hops_in_a_repeat": 27, "repeat_A": {"[-111]": 13.64, "[1-12]": 0.0}, "highest_hop": 7, "migration_barrier_eV": {"r²SCAN": 2.71, "PBEsol": 2.5, "RPBE": 2.47}}, "lowest_route_along_[1-12]": {"hops_in_a_repeat": 24, "repeat_A": {"[-111]": 0.0, "[1-12]": 7.72}, "highest_hop": 4, "migration_barrier_eV": {"r²SCAN": 2.1, "PBEsol": 1.92, "RPBE": 1.9}}}, {"defect": "Si as an interstitial, or on a site beside an interstitial Mo atom", "searched": {"PET-MAD": {"starts": 326, "forms": 73, "paths": 1263}, "r²SCAN": {"forms": 33, "paths": 30, "further_tops_looked_at": 50}}, "forms": [{"form": "A", "Si": {"height_A": -1.09, "neighbours_A": {"N": [1.98]}, "next_atom_beyond_those_A": 2.43, "Voronoi_volume_A3": 12.5, "from_the_nearest_Mo_site_A": 0.96, "Bader_charge_e": 0.26}, "Mo_atom_farthest_off_a_site": {"height_A": -0.88, "neighbours_A": {"N": [2.01]}, "next_atom_beyond_those_A": 2.62, "Voronoi_volume_A3": 13.7, "from_the_nearest_Mo_site_A": 1.34}, "Si_to_that_A": 3.31, "host_atoms_well_off_their_sites": 3, "over_the_lowest_form_eV": {"r²SCAN": 0.0}}, {"form": "B", "Si": {"height_A": -1.06, "neighbours_A": {"N": [1.95]}, "next_atom_beyond_those_A": 2.45, "Voronoi_volume_A3": 12.5, "from_the_nearest_Mo_site_A": 1.47, "Bader_charge_e": 0.29}, "host_atoms_well_off_their_sites": 2, "over_the_lowest_form_eV": {"r²SCAN": 0.15}}, {"form": "C", "Si": {"height_A": -1.07, "neighbours_A": {"N": [1.96]}, "next_atom_beyond_those_A": 2.44, "Voronoi_volume_A3": 12.7, "from_the_nearest_Mo_site_A": 1.11, "Bader_charge_e": 0.27}, "Mo_atom_farthest_off_a_site": {"height_A": -0.81, "neighbours_A": {"N": [2.02, 2.39], "Si": [2.44], "Mo": [2.61, 2.62, 2.69, 2.75]}, "next_atom_beyond_those_A": 2.92, "Voronoi_volume_A3": 13.1, "from_the_nearest_Mo_site_A": 1.38}, "Si_to_that_A": 2.44, "host_atoms_well_off_their_sites": 2, "over_the_lowest_form_eV": {"r²SCAN": 0.55}}, {"form": "D", "Si": {"height_A": -2.94, "neighbours_A": {"Mo": [2.3, 2.36, 2.41]}, "next_atom_beyond_those_A": 2.69, "Voronoi_volume_A3": 13.6, "from_the_nearest_Mo_site_A": 0.78, "Bader_charge_e": -0.38}, "Mo_atom_farthest_off_a_site": {"height_A": -2.88, "neighbours_A": {"Si": [2.3], "Mo": [2.39, 2.58, 2.58, 2.72, 2.75, 2.83, 2.84]}, "next_atom_beyond_those_A": 3.18, "Voronoi_volume_A3": 14.7, "from_the_nearest_Mo_site_A": 1.27}, "Si_to_that_A": 2.3, "host_atoms_well_off_their_sites": 2, "over_the_lowest_form_eV": {"r²SCAN": 2.9}}, {"form": "E", "Si": {"height_A": -2.04, "neighbours_A": {"Mo": [2.24, 2.25, 2.29, 2.34, 2.56, 2.66, 2.75]}, "next_atom_beyond_those_A": 2.98, "Voronoi_volume_A3": 12.6, "from_the_nearest_Mo_site_A": 1.64, "Bader_charge_e": -0.04}, "over_the_lowest_form_eV": {"r²SCAN": 3.0}}], "main_hops": [{"hop": 1, "between_forms": ["A", "one that isn't listed"], "atoms_that_move_A": [["Si", 3.16], ["Mo", 2.08], ["Mo", 2.08]], "Si_at_the_top": {"height_A": -0.66, "neighbours_A": {"N": [1.72]}, "next_atom_beyond_those_A": 2.29, "Voronoi_volume_A3": 12.0, "Bader_charge_e": 0.76}, "top_over_the_lowest_form_eV": {"r²SCAN": 2.74}}, {"hop": 2, "between_forms": ["one that isn't listed", "A"], "atoms_that_move_A": [["Si", 2.81], ["Mo", 2.17], ["Mo", 2.06], ["Mo", 2.04]], "Si_at_the_top": {"height_A": -2.46, "neighbours_A": {"Mo": [2.23, 2.24, 2.37, 2.49, 2.59, 2.63]}, "next_atom_beyond_those_A": 3.02, "Voronoi_volume_A3": 13.4, "Bader_charge_e": 0.0}, "top": "A saddle that converged only to 0.18 eV/Å.", "top_over_the_lowest_form_eV": {"r²SCAN": 2.8}}, {"hop": 3, "between_forms": ["C", "B"], "atoms_that_move_A": [["Si", 3.17], ["Mo", 2.08], ["Mo", 2.05]], "Si_at_the_top": {"height_A": -0.62, "neighbours_A": {"N": [1.73]}, "next_atom_beyond_those_A": 2.31, "Voronoi_volume_A3": 11.7, "Bader_charge_e": 0.81}, "top_over_its_two_ends_eV": {"r²SCAN": [2.27, 2.66]}, "top_over_the_lowest_form_eV": {"r²SCAN": 2.81}}, {"hop": 4, "between_forms": ["one that isn't listed", "C"], "atoms_that_move_A": [["Si", 2.82], ["Mo", 2.16], ["Mo", 2.04], ["Mo", 2.03]], "Si_at_the_top": {"height_A": -2.48, "neighbours_A": {"Mo": [2.23, 2.24, 2.38, 2.49, 2.63, 2.64]}, "next_atom_beyond_those_A": 3.03, "Voronoi_volume_A3": 13.5, "Bader_charge_e": -0.02}, "top": "A saddle that converged only to 0.21 eV/Å.", "top_over_the_lowest_form_eV": {"r²SCAN": 2.86}}, {"hop": 5, "between_forms": ["D", "E"], "atoms_that_move_A": [["Si", 2.73], ["Mo", 1.42], ["Mo", 0.99]], "Si_at_the_top": {"height_A": -2.2, "neighbours_A": {"Mo": [2.16, 2.22, 2.31, 2.35, 2.42, 2.61]}, "next_atom_beyond_those_A": 2.92, "Voronoi_volume_A3": 12.5, "Bader_charge_e": -0.06}, "top_over_its_two_ends_eV": {"r²SCAN": [0.96, 0.85]}, "top_over_the_lowest_form_eV": {"r²SCAN": 3.86}}], "lowest_route_along_[-111]": {"hops_in_a_repeat": 10, "repeat_A": {"[-111]": 13.64, "[1-12]": 7.72}, "highest_hop": 5, "migration_barrier_eV": {"r²SCAN": 3.86, "PBEsol": 3.61, "RPBE": 3.64}}, "lowest_route_along_[1-12]": {"hops_in_a_repeat": 7, "repeat_A": {"[-111]": 0.0, "[1-12]": 7.72}, "highest_hop": 4, "migration_barrier_eV": {"r²SCAN": 2.86, "PBEsol": 2.68, "RPBE": 2.65}}}], "result": {"in the perfect crystal": {"carried_in_r²SCAN_by": "Si in place of Mo, with one Mo vacancy", "activation_energy_eV": {"r²SCAN": 4.24, "PBEsol": 4.08, "RPBE": 3.79}}, "along [-111]": {"carried_in_r²SCAN_by": "Si in place of Mo, with one Mo vacancy", "activation_energy_eV": {"r²SCAN": 4.39, "PBEsol": 4.39, "RPBE": 3.91}}, "along [1-12]": {"carried_in_r²SCAN_by": "Si in place of Mo, with one Mo vacancy", "activation_energy_eV": {"r²SCAN": 3.77, "PBEsol": 3.81, "RPBE": 3.33}}, "segregation_energy_eV_negative_if_bound": {"r²SCAN": -0.3, "PBEsol": -0.28, "RPBE": -0.29}, "easiest_top_over_the_lowest_state_in_the_perfect_crystal_eV": {"r²SCAN": 3.47, "PBEsol": 3.53, "RPBE": 3.04}, "easiest_direction_less_the_perfect_crystal_eV": {"r²SCAN": -0.47, "PBEsol": -0.26, "RPBE": -0.46}, "agreement": "The methods agree on the sign. In r²SCAN, PBEsol and RPBE the activation energy is lower along the interface. They span 0.21 eV, or 45% of the largest.", "with_the_segregation_energy_counted": {"about": "That difference plus the segregation energy is the change in the activation energy of the flux of Si, while it's dilute and in equilibrium with the perfect crystal. A strongly bound one soon fills its sites, and then gains less.", "easiest_direction_less_the_perfect_crystal_eV": {"r²SCAN": -0.77, "PBEsol": -0.54, "RPBE": -0.75}, "agreement": "The methods agree on the sign. In r²SCAN, PBEsol and RPBE that flux has a lower activation energy along the interface. They span 0.23 eV, or 30% of the largest."}, "second_code": "On the same structures and the relaxations' k-points, r²SCAN gives the easiest route a migration barrier of 2.09 eV in our DFT code and 2.09 eV in VASP, 0% apart.", "log10_rates": {"about": "The common logarithm of (kT/h) exp(−E/kT), per second, with that activation energy as E. The prefactor is assumed, and entropies and correlation are left out, so it may be off by a few powers of ten.", "at_100_C": {"easiest direction": {"r²SCAN": -38.0, "PBEsol": -38.6, "RPBE": -32.1, "spread": 6.5}, "perfect crystal": {"r²SCAN": -44.4, "PBEsol": -42.2, "RPBE": -38.3, "spread": 6.1}}, "at_400_C": {"easiest direction": {"r²SCAN": -15.1, "PBEsol": -15.4, "RPBE": -11.8, "spread": 3.6}, "perfect crystal": {"r²SCAN": -18.6, "PBEsol": -17.4, "RPBE": -15.2, "spread": 3.4}}}}, "structures": {"of": "Si in place of Mo, with one Mo vacancy, at the interface, relaxed in r²SCAN", "cell_A": [[0.0, 7.7175, 0.0], [-13.6428, 0.0, 0.0], [0.6107, 1.8029, 22.695]], "interface_at_z_A": 11.35, "symbols": "Ta Ta Ta Ta Ta Ta Ta Ta Ta Ta Ta Ta Ta Ta N N N N N N N N N N N N N N Mo Mo Mo Mo Mo Mo Mo Mo Mo Mo Mo Mo Mo Mo Mo N N N N N N N N N N N N N N Ta Ta Ta Ta Ta Ta Ta Ta Ta Ta Ta Ta Ta Ta N N N N N N N N N N N N N N Ta Ta Ta Ta Ta Ta Ta Ta Ta Ta Ta Ta Ta Ta N N N N N N N N N N N N N N Mo Mo Mo Mo Mo Mo Mo Mo Mo Mo Mo Mo Mo Mo Mo Mo Mo Mo Mo Mo Mo Mo Mo Mo Mo Mo Mo Mo Mo Mo Mo Mo Mo Mo Mo Mo Mo Mo Mo Mo Mo Mo Mo Mo Mo Mo Mo Mo Mo Mo Mo Mo Mo Mo Mo Mo Mo Mo Mo Mo Mo Mo Mo Mo Mo Mo Mo Mo Mo Mo Mo Mo Si", "lowest_form_A": [[10.18, -2.98, 19.2], [7.3, -2.43, 19.22], [4.36, -1.84, 19.28], [1.38, -1.24, 19.28], [12.1, -0.73, 19.21], [9.22, -0.23, 19.19], [6.33, 0.34, 19.23], [3.37, 0.92, 19.3], [14.04, 1.52, 19.24], [11.14, -5.72, 19.2], [8.26, -5.19, 19.2], [5.35, -4.61, 19.26], [2.38, -4.01, 19.32], [13.06, -3.46, 19.22], [10.5, -1.34, 20.61], [7.66, -0.77, 20.51], [4.77, -0.21, 20.51], [1.61, 0.48, 20.64], [12.4, 0.93, 20.63], [9.55, 1.38, 20.6], [6.69, -5.72, 20.5], [3.77, -5.15, 20.58], [0.64, -4.49, 20.63], [11.44, -4.07, 20.61], [8.6, -3.58, 20.58], [5.73, -2.95, 20.52], [2.65, -2.31, 20.7], [13.34, -1.78, 20.62], [2.84, -5.92, 22.24], [1.86, -3.54, 22.28], [1.14, -0.99, 22.14], [5.51, -5.69, 22.22], [4.52, -3.18, 22.16], [3.78, -0.6, 22.22], [8.24, -5.53, 22.07], [7.29, -3.04, 22.18], [6.44, -0.48, 22.2], [11.09, -5.78, 22.06], [10.14, -3.08, 22.05], [9.21, -0.42, 22.05], [13.85, 1.66, 22.1], [12.91, -3.39, 22.07], [12.03, -0.74, 22.06], [10.52, -1.34, 12.04], [7.55, -0.69, 12.02], [4.64, -0.12, 12.08], [1.75, 0.38, 12.07], [12.5, 0.85, 12.06], [9.59, -6.36, 12.05], [6.5, -5.66, 12.1], [3.67, -5.08, 12.08], [0.78, -4.61, 12.06], [11.48, -4.13, 12.0], [8.55, -3.43, 12.04], [5.63, -2.86, 12.03], [2.72, -2.34, 12.07], [13.45, -1.89, 12.05], [10.17, -2.97, 13.41], [7.26, -2.38, 13.43], [4.33, -1.81, 13.48], [1.41, -1.29, 13.48], [12.14, -0.78, 13.45], [9.21, -0.2, 13.44], [6.26, 0.4, 13.46], [3.35, 0.94, 13.49], [0.44, -6.26, 13.47], [11.16, -5.75, 13.43], [8.22, -5.15, 13.32], [5.3, -4.57, 13.47], [2.38, -4.03, 13.49], [13.1, -3.52, 13.46], [10.51, -1.31, 14.88], [7.58, -0.74, 14.9], [4.65, -0.17, 14.93], [1.74, 0.37, 14.93], [12.46, 0.9, 14.9], [9.53, -6.26, 14.86], [6.6, -5.69, 14.89], [3.68, -5.13, 14.94], [0.77, -4.6, 14.92], [11.48, -4.07, 14.88], [8.55, -3.51, 14.86], [5.63, -2.93, 14.92], [2.71, -2.38, 14.94], [13.44, -1.86, 14.91], [10.18, -2.96, 16.31], [7.26, -2.4, 16.33], [4.33, -1.84, 16.38], [1.41, -1.28, 16.38], [12.13, -0.75, 16.33], [9.21, -0.2, 16.31], [6.28, 0.36, 16.34], [3.36, 0.92, 16.39], [0.44, -6.25, 16.36], [11.16, -5.71, 16.32], [8.23, -5.16, 16.29], [5.31, -4.59, 16.36], [2.38, -4.04, 16.39], [13.1, -3.5, 16.34], [10.51, -1.31, 17.75], [7.6, -0.76, 17.76], [4.66, -0.19, 17.8], [1.73, 0.38, 17.82], [12.45, 0.92, 17.77], [9.54, -6.28, 17.74], [6.62, -5.71, 17.76], [3.68, -5.14, 17.83], [0.76, -4.57, 17.81], [11.48, -4.06, 17.76], [8.57, -3.52, 17.75], [5.64, -2.95, 17.79], [2.7, -2.38, 17.84], [13.42, -1.83, 17.79], [1.23, -1.25, 1.74], [0.32, -6.4, 1.77], [13.09, -3.81, 1.69], [3.97, -1.15, 1.74], [3.06, -6.33, 1.77], [2.15, -3.79, 1.76], [6.73, -1.09, 1.64], [5.79, -6.24, 1.63], [4.87, -3.7, 1.67], [9.46, -1.11, 1.61], [8.55, -6.24, 1.63], [7.63, -3.66, 1.62], [12.18, -1.21, 1.66], [11.27, -6.31, 1.64], [10.37, -3.71, 1.62], [0.32, -2.45, 3.95], [13.05, 0.14, 3.94], [12.13, -4.98, 3.94], [3.08, -2.46, 3.96], [2.16, 0.11, 3.98], [1.24, -5.03, 3.98], [5.82, -2.43, 3.91], [4.92, 0.13, 3.95], [4.0, -5.03, 3.96], [8.54, -2.4, 3.88], [7.63, 0.18, 3.89], [6.72, -4.98, 3.9], [11.24, -2.41, 3.9], [10.34, 0.17, 3.9], [9.43, -4.97, 3.88], [13.06, -3.7, 6.17], [12.15, -1.12, 6.15], [11.24, -6.26, 6.15], [2.15, -3.74, 6.18], [1.25, -1.16, 6.18], [0.33, -6.28, 6.18], [4.92, -3.77, 6.15], [3.99, -1.18, 6.16], [3.08, -6.32, 6.17], [7.62, -3.74, 6.12], [6.74, -1.19, 6.14], [5.84, -6.33, 6.15], [10.3, -3.68, 6.18], [9.43, -1.12, 6.13], [8.53, -6.28, 6.12], [12.15, -4.91, 8.4], [11.26, -2.34, 8.39], [10.36, 0.25, 8.35], [1.28, -5.04, 8.42], [0.35, -2.42, 8.42], [13.1, 0.19, 8.43], [4.01, -5.12, 8.36], [3.11, -2.54, 8.38], [2.19, 0.06, 8.41], [5.84, -2.54, 8.35], [4.89, 0.02, 8.35], [9.4, -4.98, 8.41], [7.6, 0.06, 8.41], [1.43, -1.27, 10.64], [12.16, -0.93, 10.61], [9.31, -0.21, 10.65], [6.29, 0.49, 10.65], [3.36, -6.69, 10.65], [0.48, -6.3, 10.64], [11.24, -5.91, 10.63], [6.74, -5.07, 8.43], [5.29, -4.46, 10.65], [2.41, -3.97, 10.64], [13.15, -3.62, 10.62], [10.13, -3.29, 10.53], [7.32, -2.33, 10.61], [4.34, -1.69, 10.64], [8.58, -2.44, 8.34]], "top_of_the_easiest_route_A": [[10.18, -2.98, 19.2], [7.3, -2.43, 19.22], [4.36, -1.84, 19.28], [1.38, -1.24, 19.28], [12.1, -0.73, 19.21], [9.22, -0.23, 19.19], [6.33, 0.34, 19.23], [3.37, 0.92, 19.3], [14.04, 1.52, 19.24], [11.14, -5.72, 19.2], [8.26, -5.19, 19.2], [5.35, -4.61, 19.26], [2.38, -4.01, 19.32], [13.06, -3.46, 19.22], [10.5, -1.34, 20.61], [7.66, -0.77, 20.51], [4.77, -0.21, 20.51], [1.61, 0.48, 20.64], [12.4, 0.93, 20.63], [9.55, 1.38, 20.6], [6.69, -5.72, 20.5], [3.77, -5.15, 20.58], [0.64, -4.49, 20.63], [11.44, -4.07, 20.61], [8.6, -3.58, 20.58], [5.73, -2.95, 20.52], [2.65, -2.31, 20.7], [13.34, -1.78, 20.62], [2.84, -5.92, 22.24], [1.86, -3.54, 22.28], [1.14, -0.99, 22.14], [5.51, -5.69, 22.22], [4.52, -3.18, 22.16], [3.78, -0.6, 22.22], [8.24, -5.53, 22.07], [7.29, -3.04, 22.18], [6.44, -0.48, 22.2], [11.09, -5.78, 22.06], [10.14, -3.08, 22.05], [9.21, -0.42, 22.05], [13.85, 1.66, 22.1], [12.91, -3.39, 22.07], [12.03, -0.74, 22.06], [10.49, -1.27, 12.0], [7.56, -0.63, 12.03], [4.64, -0.08, 12.06], [1.75, 0.38, 12.07], [12.5, 0.89, 12.06], [9.43, -6.23, 12.08], [6.56, -5.59, 12.06], [3.68, -5.06, 12.07], [0.78, -4.59, 12.05], [11.5, -3.98, 12.08], [8.51, -3.42, 12.05], [5.6, -2.83, 12.06], [2.71, -2.33, 12.06], [13.42, -1.82, 12.03], [10.17, -2.91, 13.44], [7.24, -2.33, 13.46], [4.32, -1.78, 13.48], [1.4, -1.26, 13.47], [12.13, -0.71, 13.42], [9.18, -0.15, 13.43], [6.26, 0.43, 13.46], [3.35, 0.97, 13.48], [0.42, -6.24, 13.46], [11.14, -5.68, 13.34], [8.2, -5.11, 13.45], [5.29, -4.53, 13.47], [2.37, -4.0, 13.48], [13.09, -3.47, 13.45], [10.5, -1.27, 14.88], [7.57, -0.7, 14.9], [4.64, -0.15, 14.93], [1.73, 0.39, 14.93], [12.45, 0.94, 14.87], [9.52, -6.23, 14.87], [6.59, -5.66, 14.91], [3.67, -5.11, 14.93], [0.76, -4.57, 14.92], [11.48, -4.04, 14.87], [8.54, -3.46, 14.89], [5.62, -2.9, 14.92], [2.7, -2.36, 14.93], [13.43, -1.82, 14.9], [10.18, -2.94, 16.31], [7.25, -2.38, 16.34], [4.32, -1.82, 16.38], [1.4, -1.26, 16.37], [12.12, -0.72, 16.32], [9.2, -0.18, 16.31], [6.28, 0.38, 16.35], [3.35, 0.94, 16.39], [0.43, -6.23, 16.35], [11.15, -5.69, 16.3], [8.23, -5.14, 16.32], [5.3, -4.58, 16.37], [2.38, -4.02, 16.39], [13.1, -3.48, 16.34], [10.51, -1.3, 17.75], [7.6, -0.75, 17.76], [4.65, -0.18, 17.8], [1.72, 0.39, 17.82], [12.44, 0.93, 17.77], [9.54, -6.26, 17.74], [6.62, -5.7, 17.77], [3.68, -5.13, 17.83], [0.75, -4.56, 17.81], [11.48, -4.05, 17.76], [8.57, -3.51, 17.76], [5.64, -2.94, 17.79], [2.7, -2.37, 17.84], [13.42, -1.82, 17.78], [1.23, -1.28, 1.74], [0.33, -6.44, 1.77], [13.09, -3.84, 1.69], [3.97, -1.17, 1.74], [3.06, -6.36, 1.77], [2.15, -3.82, 1.76], [6.74, -1.12, 1.64], [5.8, -6.26, 1.63], [4.87, -3.72, 1.66], [9.46, -1.14, 1.61], [8.56, -6.27, 1.63], [7.64, -3.69, 1.62], [12.2, -1.25, 1.65], [11.28, -6.35, 1.64], [10.38, -3.75, 1.62], [0.32, -2.51, 3.96], [13.06, 0.06, 3.94], [12.16, -5.07, 3.93], [3.08, -2.52, 3.96], [2.15, 0.06, 3.99], [1.24, -5.09, 3.98], [5.82, -2.49, 3.91], [4.91, 0.06, 3.94], [4.0, -5.09, 3.95], [8.55, -2.48, 3.89], [7.64, 0.11, 3.89], [6.73, -5.05, 3.9], [11.25, -2.49, 3.9], [10.36, 0.09, 3.89], [9.45, -5.04, 3.88], [13.06, -3.82, 6.19], [12.14, -1.22, 6.17], [11.27, -6.36, 6.16], [2.16, -3.82, 6.18], [1.26, -1.25, 6.17], [0.32, -6.36, 6.2], [4.9, -3.84, 6.15], [3.99, -1.26, 6.15], [3.08, -6.4, 6.17], [7.64, -3.84, 6.1], [6.74, -1.27, 6.12], [5.82, -6.41, 6.14], [10.38, -3.82, 6.14], [9.44, -1.25, 6.11], [8.56, -6.42, 6.11], [11.28, -2.5, 8.37], [1.26, -5.12, 8.44], [0.36, -2.56, 8.4], [13.14, 0.04, 8.36], [4.01, -5.21, 8.37], [3.11, -2.62, 8.4], [2.21, -0.02, 8.41], [6.72, -5.2, 8.34], [5.82, -2.64, 8.33], [4.91, -0.07, 8.34], [9.46, -5.19, 8.36], [8.56, -2.61, 8.36], [7.66, -0.05, 8.39], [1.42, -1.29, 10.64], [12.13, -0.88, 10.57], [9.29, -0.05, 10.59], [6.26, 0.52, 10.64], [3.36, -6.68, 10.65], [0.5, -6.29, 10.64], [11.8, -5.65, 9.38], [8.25, -5.05, 10.63], [5.28, -4.42, 10.64], [2.39, -3.98, 10.64], [13.13, -3.59, 10.62], [10.23, -3.05, 10.66], [7.27, -2.24, 10.64], [4.33, -1.68, 10.63], [10.43, -0.01, 8.24]]}, "notes_on_the_results": {"doubts": ["For Si as an interstitial, or on a site beside an interstitial Mo atom, at the interface: in this narrow cell it can travel through its periodic image, by a closed row of displaced atoms or by leaving a part of itself behind, which is no lone defect's route. Such forms, and the hops whose proposed paths do so, were set aside. ", "For Si as an interstitial, or on a site beside an interstitial Mo atom, at the interface: its highest hop along [1-12] moves 4 atoms at once, by 9.1 Å in all, in a cell only 7.7 Å wide, so its barrier may depend on that width."]}, "run_times": ["search for forms and paths on the learned potential PET-MAD, 43 runs (127 to 188 atoms): 3 to 4,795 s each on 8 vCPUs (AMD EPYC, AMD EPYC 9755, Intel Xeon).", "search for forms and paths on the learned potential PET-MAD, 3 runs (186 to 188 atoms): 3,907 to 6,932 s each on 16 vCPUs (AMD EPYC, AMD EPYC 9755).", "force constants on the learned potential PET-MAD, from which DFT's optimiser starts, 52 runs (186 to 188 atoms): 48 to 456 s each on 8 vCPUs (AMD EPYC, AMD EPYC 9755, Intel Xeon).", "r²SCAN relaxations of forms, paths and saddles in our DFT code, 60 runs (186 to 188 atoms): 18 to 423 s each on one H100.", "r²SCAN single point, with a search for lower electronic states, in our DFT code, 35 runs (127 to 188 atoms): 34 to 77 s each on one H100.", "PBEsol stresses of the perfect crystal, for its lattice, in our DFT code (1 atoms): 5 s on 16 vCPUs (AMD EPYC).", "PBEsol single point, with a search for lower electronic states, in our DFT code, 12 runs (127 to 188 atoms): 27 to 44 s each on one H100.", "RPBE stresses of the perfect crystal, for its lattice, in our DFT code (1 atoms): 4 s on 16 vCPUs (AMD EPYC).", "RPBE single point, with a search for lower electronic states, in our DFT code, 12 runs (127 to 188 atoms): 19 to 43 s each on one H100.", "r²SCAN single point, with a search for lower electronic states, in our DFT code (187 atoms): 56 s on one H200.", "PBEsol single point, with a search for lower electronic states, in our DFT code (187 atoms): 27 s on one H200.", "RPBE single point, with a search for lower electronic states, in our DFT code (187 atoms): 27 s on one H200.", "r²SCAN relaxations of forms, paths and saddles in our DFT code, 5 runs (127 to 128 atoms): 593 to 1,480 s each on 8 vCPUs (AMD EPYC, Intel Xeon).", "r²SCAN single point, with a search for lower electronic states, in our DFT code (128 atoms): 387 s on 16 vCPUs (AMD EPYC).", "PBEsol single point, with a search for lower electronic states, in our DFT code (128 atoms): 217 s on 16 vCPUs (AMD EPYC).", "RPBE single point, with a search for lower electronic states, in our DFT code (128 atoms): 160 s on 16 vCPUs (AMD EPYC)."]}